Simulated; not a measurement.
{"formula": "MnC6O6N2H6S2F6", "space_group": "P-1", "property": "refractive index and optical absorption", "method": {"name": "r²SCAN+U+rVV10 by independent particles, moved to HSE06's gap, without excitons, local fields, phonons or spin–orbit coupling", "program": "dft", "known_error": "We have no test on magnets, and in our tests on 54 other crystals with direct gaps over 1.2 eV, it missed the refractive index measured below the gap by 3% on average."}, "notes": ["In a magnet one shift for all transitions is crude, and those within an ion's own shell, which colour many such crystals, are missing. Local fields would lower the index and the absorption most for light polarised perpendicular to its chains.", "The onsets share the error of HSE06's gap. We have no test on such salts of divalent manganese, and in our tests on ten ionic halides without moments, to which it gave 4 to 6 eV, HSE06 was 1.1 to 2.6 eV narrower than the measured band gap.", "Coordinates of k are in the reciprocal axes of the conventional cell.", "The remaining notes are on the crystal's structure and ground state.", "In our tests on oxides of divalent Mn or Ni, the gap in r²SCAN with a U was mostly too narrow, by up to 1.8 eV.", "r²SCAN+U+rVV10 can choose the wrong magnetic order, or give one to a crystal that really has none."], "caution": "The crystal's structure or ground state is in some doubt; see the notes after the results.", "structure": {"cell": {"a": 5.145, "b": 8.052, "c": 8.823, "alpha": 77.67, "beta": 75.42, "gamma": 75.4}, "sites": [["Mn", "1a", 0, 0, 0], ["C", "2i", 0.0794, 0.2991, 0.1617], ["C", "2i", 0.2306, 0.4123, 0.1906], ["C", "2i", 0.4168, 0.7813, 0.4259], ["O", "2i", 0.2153, 0.8246, 0.1738], ["O", "2i", 0.3384, 0.3712, 0.8206], ["O", "2i", 0.3844, 0.0547, 0.8488], ["N", "2i", 0.0358, 0.7924, 0.8665], ["H", "2i", 0.1272, 0.4651, 0.2993], ["H", "2i", 0.2414, 0.5197, 0.0921], ["H", "2i", 0.4376, 0.3401, 0.2001], ["S", "2i", 0.4883, 0.7941, 0.2088], ["F", "2i", 0.2755, 0.932, 0.4694], ["F", "2i", 0.2726, 0.6584, 0.4963], ["F", "2i", 0.3458, 0.2608, 0.5255]], "relaxed_in": "r²SCAN+U+rVV10 (U = 1.7 eV on Mn)", "starting_structure": "a measured one from the Crystallography Open Database"}, "values": {"refractive_index_at_long_wavelengths": 1.55, "electronic_permittivity": 2.39, "refractive_index_at_589_nm": 1.56, "refractive_index_at_589_nm_by_polarisation": {"nearly perpendicular to the ab plane": 1.49, "at 47° from a": 1.52, "at 33° from b": 1.65}, "birefringence_at_long_wavelengths": 0.156, "birefringence_at_589_nm": 0.165, "abbe_number": 64, "onset_of_direct_absorption_at_1_per_μm_eV": 6.52, "onset_above_band_gap_eV": 0.75, "onset_of_direct_absorption_at_10_per_μm_eV": 6.67, "direct_absorption_at_589_nm_per_μm": 0, "efficiency_of_an_ideal_solar_cell_0.5_μm_thick_by_direct_absorption_percent": 0.0}, "ground_state": {"method": "r²SCAN+U+rVV10", "program": "dft", "energy_above_hull_meV_per_atom": 286, "magnetic_order": "ferromagnetic", "kind_of_order_is_decided_in_this_method": false}, "notes_on_the_results": {"notes": ["Every transition is moved up by 1.26 eV, which makes the least direct gap 6.36 eV, as in HSE06. The band gap in HSE06 is 5.76 eV, and without a phonon or the flip of a spin nothing is absorbed between the two.", "The transition across r²SCAN+U+rVV10's least direct gap, at the zone-boundary point k = (0.5, 0.5, 0), is weak: its Kane energy 2|p|²/m is 0.10 eV, as a mean over polarisations. That is summed over the 2 transitions within about 0.03 eV of the lowest. The first transition at that point whose mean Kane energy is 1 eV or more lies 1.82 eV higher.", "Some polarisation reaches 1 per μm at 6.39 eV, and each has done so by 6.92 eV. But they don't all reach it at once until 7.17 eV.", "Up to 13 eV, the mean ε₂, smoothed, has peaks of 0.55 at 6.7 eV, 2.5 at 9.7 eV and 2.3 at 11.0 eV.", "The remaining notes are on the crystal's structure and ground state.", "The crystal's relaxation moved far from the starting structure.", "Its volume ends 9% smaller and its cell's c ends 10% shorter than in the measured structure from which it began. The calculation leaves out thermal and zero-point expansion.", "The magnetic order is undecided, since the lowest states are too close to rank with confidence.", "The gap depends on the order: in r²SCAN+U+rVV10 and on the same k-points, another state, with opposed spins and no net moment, has a gap that is 0.16 eV wider."]}, "run_times": {"this_property": ["HSE06 single point with band energies (29 atoms, 18 k-points, bands at 6 k-points, spin-polarised): 46 s on 16 vCPUs (AMD EPYC).", "r²SCAN+U+rVV10 single point with independent-particle optics, 2 runs (29 atoms, 120 k-points, spin-polarised): 72 s (1 k-point for the optics, 56 empty bands) and 12 min (83 empty bands) on 16 vCPUs (AMD EPYC).", "Together these used 3.8 vCPU-hours."]}}